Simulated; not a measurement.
{"formula": "Au2Zn3", "space_group": "Cmcm", "property": "plasma frequency and Fermi velocity", "method": {"name": "r²SCAN", "program": "The DFT code and BoltzTraP2 26.3.1", "known_error": "In our tests on 28 metals, its plasma frequencies missed the measured ones by 13% in the median and were mostly too high, most of all in the magnets Fe and FeSn, at 1.7 and 2.6 times the measured."}, "notes": ["BoltzTraP2 interpolated the bands from 602 irreducible k-points. The sums over the Fermi surface are at 300 K, without spin–orbit coupling. The plasma frequency is Drude's, unscreened. All electrons are taken to have one mean free path λ, which isn't calculated. Correlations that make electrons heavier are left out."], "structure": {"cell": {"a": 13.817, "b": 4.833, "c": 4.591}, "sites": [["Au", "8g", 0.1042, 0.2005, 0.25], ["Zn", "4c", 0, 0.6937, 0.25], ["Zn", "8g", 0.2014, 0.6843, 0.25]], "relaxed_in": "r²SCAN", "starting_structure": "a calculated one from the Alexandria database"}, "values": {"plasma_frequency_eV": 7.63, "rms_fermi_velocity_1e5_m_per_s": 12.5, "resistivity_times_mean_free_path_1e-16_ohm_m2": 11.0, "lowest_plasma_frequency_eV": 6.45, "highest_plasma_frequency_eV": 8.72, "resistivity_times_mean_free_path_along_best_axis_1e-16_ohm_m2": 8.86, "resistivity_times_mean_free_path_along_worst_axis_1e-16_ohm_m2": 14.7}, "ground_state": {"method": "r²SCAN", "program": "dft", "energy_above_hull_meV_per_atom": 0, "magnetic_order": "none"}, "notes_on_the_results": {"notes": ["The plasma frequency is 8.72 eV along c, 7.56 along b and 6.45 along a, with a root mean square of 7.63. On their own k-mesh, these sums have 0.22 states per eV and atom at the Fermi level.", "The resistivity times λ is 8.86 × 10⁻¹⁶ Ω m² along c, 11.0 along b and 14.7 along a, with a harmonic mean of 11.0."]}, "run_times": {"this_property": ["r²SCAN single point with band energies, 5 runs (10 atoms, 288 k-points): from 9 s (bands at 99 k-points) to 19 s (bands at 320 k-points) on 16 vCPUs (AMD EPYC), summing to 72 s.", "BoltzTraP2, band interpolation and Boltzmann transport, 3 runs (10 atoms, 5 bands): from 10 s (99 irreducible k-points) to 10 s (602 irreducible k-points) on 4 vCPUs (AMD EPYC), summing to 30 s.", "Together these used 21 vCPU-minutes."]}}